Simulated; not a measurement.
{"series": "Adatoms on bare β-Mo₂N(001)", "what_changes": "the adatom", "about": "These values are gathered from the members' own records, and the series may have further members that aren't given here. A pair of members is compared in the methods that have both. The methods disagree on it if two put it in opposite orders, each by more than any stated margin, and it's otherwise too close to tell if one is within that margin. Signs are counted likewise. A percentage is null where the mean size is within the margin. Agreement between methods doesn't show that they're right.", "quantities": [{"quantity": "barrier for hopping, in the easiest direction, in eV", "methods_and_checks": ["Plane-wave PAW in the DFT code. Sites and paths were searched on a learned potential that was corrected to each member's first method, and were converged in every semilocal one, while any hybrid's values are single points. A barrier for hopping is the highest saddle on the lowest route that was found from the adatom's lowest site to a copy of it, less that site's energy. On flat faces, mostly of metals, r²SCAN+rVV10's barriers have a median error of 26% against 87 measurements, which misses our mark of 20%. Only 9 of them weren't on metals."], "members": [{"member": "H", "note": "Its own record lists a doubt.", "rev-vdW-DF2": 0.318, "r²SCAN+rVV10": 0.267, "RPBE": 0.296}, {"member": "B", "note": "Its own record lists a doubt.", "rev-vdW-DF2": 2.504, "r²SCAN+rVV10": 2.566, "RPBE": 2.477}, {"member": "C", "note": "Its own record lists a doubt.", "rev-vdW-DF2": 2.558, "r²SCAN+rVV10": 2.525, "RPBE": 2.446}, {"member": "N", "note": "Its own record lists a doubt.", "rev-vdW-DF2": 1.335, "r²SCAN+rVV10": 1.167, "RPBE": 1.118}, {"member": "O", "note": "Its own record lists a doubt.", "rev-vdW-DF2": 0.388, "r²SCAN+rVV10": 0.334, "RPBE": 0.328}, {"member": "F", "note": "Its own record lists a doubt.", "rev-vdW-DF2": 0.349, "r²SCAN+rVV10": 0.361, "RPBE": 0.405}, {"member": "Na", "note": "Its own record lists a doubt.", "rev-vdW-DF2": 0.127, "r²SCAN+rVV10": 0.137, "RPBE": 0.125}, {"member": "Mg", "note": "Its own record lists a doubt.", "rev-vdW-DF2": 0.363, "r²SCAN+rVV10": 0.435, "RPBE": 0.319}, {"member": "Al", "note": "Its own record lists a doubt.", "rev-vdW-DF2": 0.819, "r²SCAN+rVV10": 0.936, "RPBE": 0.766}, {"member": "Si", "note": "Its own record lists a doubt.", "rev-vdW-DF2": 1.439, "r²SCAN+rVV10": 1.579, "RPBE": 1.398}, {"member": "P", "note": "Its own record lists a doubt.", "rev-vdW-DF2": 2.116, "r²SCAN+rVV10": 2.274, "RPBE": 2.085}, {"member": "Cl", "note": "Its own record lists a doubt.", "rev-vdW-DF2": 0.233, "r²SCAN+rVV10": 0.209, "RPBE": 0.078}, {"member": "Ti", "note": "Its own record lists a doubt.", "rev-vdW-DF2": 0.533, "r²SCAN+rVV10": 0.663, "RPBE": 0.505}, {"member": "V", "note": "Its own record lists a doubt.", "rev-vdW-DF2": 0.635, "r²SCAN+rVV10": 0.502, "RPBE": 0.575}, {"member": "Cr", "note": "Its own record lists a doubt.", "rev-vdW-DF2": 0.52, "r²SCAN+rVV10": 0.44, "RPBE": 0.474}, {"member": "Mn", "note": "Its own record lists a doubt.", "rev-vdW-DF2": 0.58, "r²SCAN+rVV10": 0.449, "RPBE": 0.461}, {"member": "Co", "note": "Its own record lists a doubt.", "rev-vdW-DF2": 0.93, "r²SCAN+rVV10": 0.84, "RPBE": 0.794}, {"member": "Ni", "note": "Its own record lists a doubt.", "rev-vdW-DF2": 0.942, "r²SCAN+rVV10": 1.01, "RPBE": 0.886}, {"member": "Cu", "note": "Its own record lists a doubt.", "rev-vdW-DF2": 1.003, "r²SCAN+rVV10": 1.031, "RPBE": 0.836}, {"member": "Zn", "note": "Its own record lists a doubt.", "rev-vdW-DF2": 0.64, "r²SCAN+rVV10": 0.866, "RPBE": 0.45}, {"member": "Ga", "note": "Its own record lists a doubt.", "rev-vdW-DF2": 0.761, "r²SCAN+rVV10": 0.889, "RPBE": 0.663}, {"member": "Ge", "note": "Its own record lists a doubt.", "rev-vdW-DF2": 1.242, "r²SCAN+rVV10": 1.38, "RPBE": 1.171}, {"member": "Y", "note": "Its own record lists a doubt.", "rev-vdW-DF2": 0.611, "r²SCAN+rVV10": 0.85, "RPBE": 0.612}, {"member": "Zr", "note": "Its own record lists a doubt.", "rev-vdW-DF2": 0.637, "r²SCAN+rVV10": 0.786, "RPBE": 0.646}, {"member": "Nb", "note": "Its own record lists a doubt, and the adatom is only metastable on the surface. A rearranged structure has an adsorption energy of -6.46 eV in rev-vdW-DF2.", "rev-vdW-DF2": 0.675, "r²SCAN+rVV10": 0.643, "RPBE": 0.59}, {"member": "Mo", "note": "Its own record lists a doubt, and the adatom is only metastable on the surface. A rearranged structure has an adsorption energy of -5.34 eV in rev-vdW-DF2.", "rev-vdW-DF2": 0.699, "r²SCAN+rVV10": 0.665, "RPBE": 0.596}, {"member": "Ru", "note": "Its own record lists a doubt.", "rev-vdW-DF2": 0.856, "r²SCAN+rVV10": 0.848, "RPBE": 0.831}, {"member": "Rh", "note": "Its own record lists a doubt.", "rev-vdW-DF2": 1.074, "r²SCAN+rVV10": 0.996, "RPBE": 1.085}, {"member": "Pd", "note": "Its own record lists a doubt.", "rev-vdW-DF2": 1.315, "r²SCAN+rVV10": 1.311, "RPBE": 1.234}, {"member": "Ag", "note": "Its own record lists a doubt.", "rev-vdW-DF2": 0.799, "r²SCAN+rVV10": 0.787, "RPBE": 0.605}, {"member": "In", "note": "Its own record lists a doubt.", "rev-vdW-DF2": 0.516, "r²SCAN+rVV10": 0.58, "RPBE": 0.399}, {"member": "Sn", "note": "Its own record lists a doubt.", "rev-vdW-DF2": 0.994, "r²SCAN+rVV10": 1.105, "RPBE": 0.916}, {"member": "Sb", "note": "Its own record lists a doubt.", "rev-vdW-DF2": 1.689, "r²SCAN+rVV10": 1.811, "RPBE": 1.643}, {"member": "Hf", "note": "Its own record lists a doubt.", "rev-vdW-DF2": 0.718, "r²SCAN+rVV10": 0.899, "RPBE": 0.726}, {"member": "Ta", "note": "Its own record lists a doubt, and the adatom is only metastable on the surface. A rearranged structure has an adsorption energy of -7.17 eV in rev-vdW-DF2.", "rev-vdW-DF2": 0.991, "r²SCAN+rVV10": 1.001, "RPBE": 0.897}, {"member": "W", "note": "Its own record lists a doubt, and the adatom is only metastable on the surface. A rearranged structure has an adsorption energy of -6.85 eV in rev-vdW-DF2.", "rev-vdW-DF2": 1.111, "r²SCAN+rVV10": 1.114, "RPBE": 1.004}, {"member": "Re", "note": "Its own record lists a doubt, and the adatom is only metastable on the surface. A rearranged structure has an adsorption energy of -6.19 eV in rev-vdW-DF2.", "rev-vdW-DF2": 1.138, "r²SCAN+rVV10": 1.081, "RPBE": 1.038}, {"member": "Ir", "note": "Its own record lists a doubt, and the adatom is only metastable on the surface.", "rev-vdW-DF2": 1.415, "r²SCAN+rVV10": 1.389, "RPBE": 1.446}, {"member": "Pt", "note": "Its own record lists a doubt.", "rev-vdW-DF2": 1.717, "r²SCAN+rVV10": 1.67, "RPBE": 1.591}, {"member": "Au", "note": "Its own record lists a doubt.", "rev-vdW-DF2": 0.932, "r²SCAN+rVV10": 0.901, "RPBE": 0.7}, {"member": "Pb", "note": "Its own record lists a doubt.", "rev-vdW-DF2": 0.806, "r²SCAN+rVV10": 0.885, "RPBE": 0.731}, {"member": "Bi", "note": "Its own record lists a doubt.", "rev-vdW-DF2": 1.456, "r²SCAN+rVV10": 1.549, "RPBE": 1.396}], "agreement": {"margin": 0.02, "all methods": {"on_each_member's_sign": {"agree": 42, "disagree": 0}, "on_each_pair's_order": {"agree": 766, "disagree": 57, "too_close_to_tell": 38}}, "r²SCAN+rVV10 against rev-vdW-DF2": {"on_each_member's_sign": {"agree": 42, "disagree": 0}, "on_each_pair's_order": {"agree": 783, "disagree": 36, "too_close_to_tell": 42}, "mean_difference": 0.0297, "mean_absolute_difference_as_percent_of_the_mean_size": 8.5, "mean_absolute_difference_in_changes_between_members_as_percent_of_their_mean_size": 18.9}, "RPBE against rev-vdW-DF2": {"on_each_member's_sign": {"agree": 42, "disagree": 0}, "on_each_pair's_order": {"agree": 801, "disagree": 27, "too_close_to_tell": 33}, "mean_difference": -0.0748, "mean_absolute_difference_as_percent_of_the_mean_size": 8.3, "mean_absolute_difference_in_changes_between_members_as_percent_of_their_mean_size": 12.5}}}, {"quantity": "barrier for hopping, in any other direction, in eV", "methods_and_checks": ["Plane-wave PAW in the DFT code. Sites and paths were searched on a learned potential that was corrected to each member's first method, and were converged in every semilocal one, while any hybrid's values are single points. A barrier for hopping is the highest saddle on the lowest route that was found from the adatom's lowest site to a copy of it, less that site's energy. On flat faces, mostly of metals, r²SCAN+rVV10's barriers have a median error of 26% against 87 measurements, which misses our mark of 20%. Only 9 of them weren't on metals."], "members": [{"member": "H", "note": "Its own record lists a doubt.", "rev-vdW-DF2": 0.352, "r²SCAN+rVV10": 0.288, "RPBE": 0.305}, {"member": "N", "note": "Its own record lists a doubt.", "rev-vdW-DF2": 2.317, "r²SCAN+rVV10": 2.319, "RPBE": 2.219}, {"member": "O", "note": "Its own record lists a doubt.", "rev-vdW-DF2": 0.519, "r²SCAN+rVV10": 0.51, "RPBE": 0.398}, {"member": "Cl", "note": "Its own record lists a doubt.", "rev-vdW-DF2": 0.294, "r²SCAN+rVV10": 0.258, "RPBE": 0.139}, {"member": "Ni", "note": "Its own record lists a doubt.", "rev-vdW-DF2": 0.955, "r²SCAN+rVV10": 1.01, "RPBE": 0.899}, {"member": "Cu", "note": "Its own record lists a doubt.", "rev-vdW-DF2": 1.058, "r²SCAN+rVV10": 1.077, "RPBE": 0.921}, {"member": "Zn", "note": "Its own record lists a doubt.", "rev-vdW-DF2": 0.688, "r²SCAN+rVV10": 0.904, "RPBE": 0.479}, {"member": "Rh", "note": "Its own record lists a doubt.", "rev-vdW-DF2": 1.125, "r²SCAN+rVV10": 1.036, "RPBE": 1.117}, {"member": "Pd", "note": "Its own record lists a doubt.", "rev-vdW-DF2": 1.334, "r²SCAN+rVV10": 1.325, "RPBE": 1.258}, {"member": "Ag", "note": "Its own record lists a doubt.", "rev-vdW-DF2": 0.889, "r²SCAN+rVV10": 0.89, "RPBE": 0.665}, {"member": "Ir", "note": "Its own record lists a doubt, and the adatom is only metastable on the surface.", "rev-vdW-DF2": 1.436, "r²SCAN+rVV10": 1.389, "RPBE": 1.451}, {"member": "Pt", "note": "Its own record lists a doubt.", "rev-vdW-DF2": 1.75, "r²SCAN+rVV10": 1.722, "RPBE": 1.603}, {"member": "Au", "note": "Its own record lists a doubt.", "rev-vdW-DF2": 0.985, "r²SCAN+rVV10": 0.973, "RPBE": 0.726}], "agreement": {"margin": 0.02, "all methods": {"on_each_member's_sign": {"agree": 13, "disagree": 0}, "on_each_pair's_order": {"agree": 75, "disagree": 2, "too_close_to_tell": 1}}, "r²SCAN+rVV10 against rev-vdW-DF2": {"on_each_member's_sign": {"agree": 13, "disagree": 0}, "on_each_pair's_order": {"agree": 75, "disagree": 2, "too_close_to_tell": 1}, "mean_difference": -7.69e-05, "mean_absolute_difference_as_percent_of_the_mean_size": 4.3, "mean_absolute_difference_in_changes_between_members_as_percent_of_their_mean_size": 11.3}, "RPBE against rev-vdW-DF2": {"on_each_member's_sign": {"agree": 13, "disagree": 0}, "on_each_pair's_order": {"agree": 77, "disagree": 1}, "mean_difference": -0.117, "mean_absolute_difference_as_percent_of_the_mean_size": 11.3, "mean_absolute_difference_in_changes_between_members_as_percent_of_their_mean_size": 15.2}}}, {"quantity": "adsorption energy, in eV", "methods_and_checks": ["Plane-wave PAW in the DFT code. Sites and paths were searched on a learned potential that was corrected to each member's first method, and were converged in every semilocal one, while any hybrid's values are single points. An adsorption energy is from the clean slab and the free atom, and is negative where the atom binds. Against 26 measured adsorption energies of metal atoms, nearly all on metals, r²SCAN+rVV10's median error is 26% (0.53 eV; always guessing the measured median gives 15%), and it binds too strongly in 21. That misses our mark of 10%."], "members": [{"member": "H", "note": "Its own record lists a doubt.", "rev-vdW-DF2": -2.899, "r²SCAN+rVV10": -2.823, "RPBE": -2.578}, {"member": "B", "note": "Its own record lists a doubt.", "rev-vdW-DF2": -6.912, "r²SCAN+rVV10": -7.118, "RPBE": -6.478}, {"member": "C", "note": "Its own record lists a doubt.", "rev-vdW-DF2": -8.139, "r²SCAN+rVV10": -8.024, "RPBE": -7.564}, {"member": "N", "note": "Its own record lists a doubt.", "rev-vdW-DF2": -6.31, "r²SCAN+rVV10": -5.965, "RPBE": -5.708}, {"member": "O", "note": "Its own record lists a doubt.", "rev-vdW-DF2": -6.313, "r²SCAN+rVV10": -6.15, "RPBE": -5.671}, {"member": "F", "note": "Its own record lists a doubt.", "rev-vdW-DF2": -5.235, "r²SCAN+rVV10": -5.196, "RPBE": -4.791}, {"member": "Na", "note": "Its own record lists a doubt.", "rev-vdW-DF2": -1.618, "r²SCAN+rVV10": -1.633, "RPBE": -1.275}, {"member": "Mg", "note": "Its own record lists a doubt.", "rev-vdW-DF2": -1.601, "r²SCAN+rVV10": -1.861, "RPBE": -1.151}, {"member": "Al", "note": "Its own record lists a doubt.", "rev-vdW-DF2": -3.769, "r²SCAN+rVV10": -4.065, "RPBE": -3.22}, {"member": "Si", "note": "Its own record lists a doubt.", "rev-vdW-DF2": -5.56, "r²SCAN+rVV10": -5.811, "RPBE": -4.954}, {"member": "P", "note": "Its own record lists a doubt.", "rev-vdW-DF2": -5.794, "r²SCAN+rVV10": -5.884, "RPBE": -5.14}, {"member": "Cl", "note": "Its own record lists a doubt.", "rev-vdW-DF2": -4.147, "r²SCAN+rVV10": -4.313, "RPBE": -3.571}, {"member": "Ti", "note": "Its own record lists a doubt.", "rev-vdW-DF2": -4.744, "r²SCAN+rVV10": -4.228, "RPBE": -3.887}, {"member": "V", "note": "Its own record lists a doubt.", "rev-vdW-DF2": -4.207, "r²SCAN+rVV10": -3.409, "RPBE": -3.243}, {"member": "Cr", "note": "Its own record lists a doubt.", "rev-vdW-DF2": -2.645, "r²SCAN+rVV10": -2.389, "RPBE": -1.971}, {"member": "Mn", "note": "Its own record lists a doubt.", "rev-vdW-DF2": -2.925, "r²SCAN+rVV10": -2.849, "RPBE": -2.266}, {"member": "Co", "note": "Its own record lists a doubt.", "rev-vdW-DF2": -4.128, "r²SCAN+rVV10": -3.762, "RPBE": -3.185}, {"member": "Ni", "note": "Its own record lists a doubt.", "rev-vdW-DF2": -4.359, "r²SCAN+rVV10": -4.049, "RPBE": -3.523}, {"member": "Cu", "note": "Its own record lists a doubt.", "rev-vdW-DF2": -3.284, "r²SCAN+rVV10": -3.538, "RPBE": -2.631}, {"member": "Zn", "note": "Its own record lists a doubt.", "rev-vdW-DF2": -1.4, "r²SCAN+rVV10": -1.794, "RPBE": -0.827}, {"member": "Ga", "note": "Its own record lists a doubt.", "rev-vdW-DF2": -3.425, "r²SCAN+rVV10": -3.758, "RPBE": -2.747}, {"member": "Ge", "note": "Its own record lists a doubt.", "rev-vdW-DF2": -4.975, "r²SCAN+rVV10": -5.239, "RPBE": -4.244}, {"member": "Y", "note": "Its own record lists a doubt.", "rev-vdW-DF2": -4.664, "r²SCAN+rVV10": -4.813, "RPBE": -3.847}, {"member": "Zr", "note": "Its own record lists a doubt.", "rev-vdW-DF2": -5.796, "r²SCAN+rVV10": -5.444, "RPBE": -4.856}, {"member": "Nb", "note": "Its own record lists a doubt, and the adatom is only metastable on the surface. A rearranged structure has an adsorption energy of -6.46 eV in rev-vdW-DF2.", "rev-vdW-DF2": -5.775, "r²SCAN+rVV10": -5.088, "RPBE": -4.598}, {"member": "Mo", "note": "Its own record lists a doubt, and the adatom is only metastable on the surface. A rearranged structure has an adsorption energy of -5.34 eV in rev-vdW-DF2.", "rev-vdW-DF2": -4.559, "r²SCAN+rVV10": -3.607, "RPBE": -3.282}, {"member": "Ru", "note": "Its own record lists a doubt.", "rev-vdW-DF2": -5.619, "r²SCAN+rVV10": -5.027, "RPBE": -4.504}, {"member": "Rh", "note": "Its own record lists a doubt.", "rev-vdW-DF2": -5.606, "r²SCAN+rVV10": -5.146, "RPBE": -4.595}, {"member": "Pd", "note": "Its own record lists a doubt.", "rev-vdW-DF2": -4.179, "r²SCAN+rVV10": -4.391, "RPBE": -3.332}, {"member": "Ag", "note": "Its own record lists a doubt.", "rev-vdW-DF2": -2.705, "r²SCAN+rVV10": -2.832, "RPBE": -1.963}, {"member": "In", "note": "Its own record lists a doubt.", "rev-vdW-DF2": -2.934, "r²SCAN+rVV10": -3.136, "RPBE": -2.184}, {"member": "Sn", "note": "Its own record lists a doubt.", "rev-vdW-DF2": -4.32, "r²SCAN+rVV10": -4.502, "RPBE": -3.516}, {"member": "Sb", "note": "Its own record lists a doubt.", "rev-vdW-DF2": -4.675, "r²SCAN+rVV10": -4.722, "RPBE": -3.822}, {"member": "Hf", "note": "Its own record lists a doubt.", "rev-vdW-DF2": -5.659, "r²SCAN+rVV10": -5.786, "RPBE": -4.786}, {"member": "Ta", "note": "Its own record lists a doubt, and the adatom is only metastable on the surface. A rearranged structure has an adsorption energy of -7.17 eV in rev-vdW-DF2.", "rev-vdW-DF2": -6.474, "r²SCAN+rVV10": -6.281, "RPBE": -5.393}, {"member": "W", "note": "Its own record lists a doubt, and the adatom is only metastable on the surface. A rearranged structure has an adsorption energy of -6.85 eV in rev-vdW-DF2.", "rev-vdW-DF2": -6.049, "r²SCAN+rVV10": -5.322, "RPBE": -4.709}, {"member": "Re", "note": "Its own record lists a doubt, and the adatom is only metastable on the surface. A rearranged structure has an adsorption energy of -6.19 eV in rev-vdW-DF2.", "rev-vdW-DF2": -5.447, "r²SCAN+rVV10": -5.119, "RPBE": -4.283}, {"member": "Ir", "note": "Its own record lists a doubt, and the adatom is only metastable on the surface.", "rev-vdW-DF2": -6.768, "r²SCAN+rVV10": -6.415, "RPBE": -5.665}, {"member": "Pt", "note": "Its own record lists a doubt.", "rev-vdW-DF2": -6.109, "r²SCAN+rVV10": -6.126, "RPBE": -5.13}, {"member": "Au", "note": "Its own record lists a doubt.", "rev-vdW-DF2": -3.758, "r²SCAN+rVV10": -3.983, "RPBE": -2.907}, {"member": "Pb", "note": "Its own record lists a doubt.", "rev-vdW-DF2": -3.897, "r²SCAN+rVV10": -3.951, "RPBE": -3.063}, {"member": "Bi", "note": "Its own record lists a doubt.", "rev-vdW-DF2": -4.288, "r²SCAN+rVV10": -4.181, "RPBE": -3.387}], "agreement": {"margin": 0.02, "all methods": {"on_each_member's_sign": {"agree": 42, "disagree": 0}, "on_each_pair's_order": {"agree": 777, "disagree": 70, "too_close_to_tell": 14}}, "r²SCAN+rVV10 against rev-vdW-DF2": {"on_each_member's_sign": {"agree": 42, "disagree": 0}, "on_each_pair's_order": {"agree": 789, "disagree": 59, "too_close_to_tell": 13}, "mean_difference": 0.0938, "mean_absolute_difference_as_percent_of_the_mean_size": 6.0, "mean_absolute_difference_in_changes_between_members_as_percent_of_their_mean_size": 22.1}, "RPBE against rev-vdW-DF2": {"on_each_member's_sign": {"agree": 42, "disagree": 0}, "on_each_pair's_order": {"agree": 813, "disagree": 33, "too_close_to_tell": 15}, "mean_difference": 0.791, "mean_absolute_difference_as_percent_of_the_mean_size": 17.2, "mean_absolute_difference_in_changes_between_members_as_percent_of_their_mean_size": 16.1}}}]}